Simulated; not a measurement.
{"material": "GaN with Ca on 16.7% of the cation sites and Ti on 16.7% of the cation sites, as a (0001) film at -2% biaxial strain", "series": ["GaN with 8 X on cation sites and 8 Ti on cation sites, in a cell of 48 formula units, as a film at -2% strain: the element X changes", "GaN with n Ca on cation sites and n Ti on cation sites, in a cell of 48 formula units, as a film at -2% strain: the number n changes", "GaN with 8 Ca on cation sites and 8 Ti on cation sites, in a cell of 48 formula units, as a film: the strain changes", "GaN with 8 Ca on cation sites and 8 X on cation sites, in a cell of 48 formula units, as a film at -2% strain: the element X changes"], "method": "Plane-wave PAW DFT in our DFT code, with static nuclei, in a neutral periodic cell of 48 formula units, Ga32Ca8Ti8N48. Structures were searched with the learned potential PET-MAD, which also proposed the steps, and relaxed on r²SCAN+rVV10's forces at the k-point (¼, ¼, ¼). Values in r²SCAN, PBEsol and LDA are each relaxed again in that functional, on its own lattice, and HSE06's are single points on the r²SCAN+rVV10 structures. Energies, gaps and charges are taken on four k-points that include Γ, after a search for lower electronic states, which also tries spin in the main method, and in the others if the gap is narrow. A gap is between the last filled and the first empty level there, a defect's included. The smooth cutoff is centred at 570 eV, or 510 eV in HSE06. The film is a bulk cell with no surfaces, whose plane is held at this strain from the same composition's stress-free wurtzite phase (positive is tensile). Its height is free. The cations are in one fixed quasi-random arrangement. Coordinations are Hoppe's effective ones, with their weighted bond lengths. The dopants' and vacancies' sites aren't searched again in the reversed state, so it can differ in energy. Uniform reversal is a climbing elastic band on which the columns of atoms along c are held in step. The atoms are otherwise free. A barrier is its top over the starting state. That top wasn't tested for a second unstable direction, so a lower way may lie beside it. The polarisation is half the charge that a reversal moves along c, by Berry phases. Those phases, and the images' and the reversed state's energies, are at (¼, ¼, ¼). The steepest slope is the field along c at which the band's own path would run downhill throughout. Nothing is relaxed in a field, so it only estimates the intrinsic coercive field. Real films switch by nuclei and moving walls, at lower fields. The free path holds no atoms, and its barrier depends on the cell's size. It was searched with PET-MAD, on which its way between the saddles rests. The other methods have only the saddle that is highest in the main one.", "known_errors": ["The checks against measurements give mean differences, for r²SCAN+rVV10 unless another method is named. Our marks were set beforehand. A value's is in brackets, and changes between compositions or stresses have to be within 50% of their size, with 80% going the right way.", "The polarisation, against the remanent one of AlScN, AlBN, AlYN, AlGdN, GaScN and ZnMgO films: 7% off on 15 values (mark 10%); the changes are 37% off; 6 of 6 go the right way. This met our marks.", "The steepest slope of a uniform reversal's energy against its polarisation, in stress-free cells, against alloy films' coercive fields: 4.0 times as large on 9 values (mark 50%). This missed our marks. In clamped AlScN it's 6 times. Films switch by nuclei and moving walls.", "That slope's relative changes, against those of coercive fields: the changes are 39% off; 12 of 14 go the right way. This met our marks.", "Barriers have no measured values. Other dopants weren't checked, nor the effects of vacancies.", "VASP's r²SCAN+rVV10 differs by 1% on 6 barriers (of 228 meV per formula unit on average).", "In undoped crystals, on 24 barriers (of 409 meV per formula unit on average), the differences from the RPA are 3% for r²SCAN+rVV10, 4% for r²SCAN, 8% for PBEsol, 4% for LDA and 2% for HSE06.", "The free path is searched twice, the second time harder, and the lower sound one is kept. ", "Our DFT code warns that the Berry phases' mesh is coarse, but 2×2×4 k-points changed 7 polarisations by 0.2% at most.", "Another quasi-random arrangement of the dopants changed 12 uniform barriers by 4% on average, and 19 meV per formula unit at most."], "starting_state": {"r²SCAN+rVV10": {"a_A": 3.234, "c_A": 5.339, "c_over_a": 1.651, "mean_u": 0.3757, "least_and_most_buckling_of_a_column_A": [0.35, 0.79], "volume_per_cation_site_A3": 24.17, "by_element": {"Ga": {"coordination": 3.9, "bond_A": 1.941, "bader_charge_e": 1.64}, "Ca": {"coordination": 4.0, "bond_A": 2.258, "bader_charge_e": 1.44}, "Ti": {"coordination": 3.9, "bond_A": 1.914, "bader_charge_e": 2.01}, "N": {"coordination": 3.6, "bond_A": 1.948, "bader_charge_e": -1.67}}, "mean_stress_in_the_plane_GPa": -6.1}, "gap_eV": {"r²SCAN+rVV10": 1.71, "HSE06": 2.57}}, "uniform_reversal": {"by the layered hexagonal structure": {"motion": "Each buckled layer flattens, and buckles the other way.", "barrier_meV_per_formula_unit": {"r²SCAN+rVV10": 477.1, "r²SCAN": 468.0, "PBEsol": 448.0, "LDA": 466.3, "HSE06": 481.1}, "polarisation_uC_per_cm2": {"r²SCAN+rVV10": 129.5, "r²SCAN": 128.8, "PBEsol": 129.4, "LDA": 132.0}, "steepest_slope_as_a_field_there_and_back_MV_per_cm": {"r²SCAN+rVV10": [44.1, 42.1], "r²SCAN": [46.2, 42.5], "PBEsol": [43.1, 39.7], "LDA": [45.2, 41.5]}, "reversed_state's_energy_meV_per_formula_unit": {"r²SCAN+rVV10": -1.1, "r²SCAN": -0.5, "PBEsol": -0.9, "LDA": -1.3}, "r²SCAN+rVV10": {"anions'_mean_travel_against_the_cations_A": 1.328, "effective_charge_of_an_anion_over_that_travel_e": -2.94, "images": {"charge_switched_uC_per_cm2": [0.0, 0.7, 3.8, 17.3, 46.7, 87.1, 133.0, 169.1, 205.6, 236.0, 253.0, 258.1, 259.0], "energy_meV_per_formula_unit": [0.0, 5.8, 31.8, 114.4, 281.0, 433.0, 477.2, 444.2, 310.4, 132.4, 35.6, 4.7, -1.1], "largest_force_left_eV_per_A": 0.05}}, "top": {"r²SCAN+rVV10": {"a_A": 3.234, "c_A": 5.314, "c_over_a": 1.643, "mean_u": 0.5051, "least_and_most_buckling_of_a_column_A": [-0.05, 0.0], "volume_per_cation_site_A3": 24.06, "by_element": {"Ga": {"coordination": 3.2, "bond_A": 1.856, "bader_charge_e": 1.63}, "Ca": {"coordination": 4.1, "bond_A": 2.239, "bader_charge_e": 1.43}, "Ti": {"coordination": 3.9, "bond_A": 1.911, "bader_charge_e": 2.04}, "N": {"coordination": 3.0, "bond_A": 1.882, "bader_charge_e": -1.66}}, "mean_stress_in_the_plane_GPa": -19.1}, "gap_eV": {"r²SCAN+rVV10": 1.71, "HSE06": 2.41}}}}, "lowest_free_path_found": {"search": "PET-MAD relaxed 10 paths, towards 1 reversed state. The one that was kept, by its r²SCAN+rVV10 top, began as the route by the layered hexagonal structure, taken by single columns. It has 18 high summits in PET-MAD, of which r²SCAN+rVV10 refined 2.", "barrier_meV_per_formula_unit": {"r²SCAN+rVV10": 81.2, "r²SCAN": 77.6, "PBEsol": 74.7, "LDA": 80.0, "HSE06": 76.1}, "r²SCAN+rVV10": {"barrier_eV_per_cell": 3.9, "barrier_over_the_lowest_uniform_one": 0.17, "columns_at_the_top": {"under a fifth of the way": 7, "on their way": 2, "over four fifths of the way": 15}}, "top": {"r²SCAN+rVV10": {"a_A": 3.234, "c_A": 5.397, "c_over_a": 1.669, "mean_u": 0.5424, "least_and_most_buckling_of_a_column_A": [-0.83, 0.79], "volume_per_cation_site_A3": 24.44, "by_element": {"Ga": {"coordination": 3.9, "bond_A": 1.938, "bader_charge_e": 1.64}, "Ca": {"coordination": 3.8, "bond_A": 2.265, "bader_charge_e": 1.45}, "Ti": {"coordination": 3.9, "bond_A": 1.907, "bader_charge_e": 2.02}, "N": {"coordination": 3.5, "bond_A": 1.943, "bader_charge_e": -1.67}}, "mean_stress_in_the_plane_GPa": -7.2}, "gap_eV": {"r²SCAN+rVV10": 1.58, "HSE06": 2.43}}}, "changes": {"from": "GaN with Ca on 16.7% of the cation sites and Ti on 16.7% of the cation sites, as a (0001) film at 0% biaxial strain", "the barrier to uniform reversal by the layered hexagonal structure, in meV per formula unit": {"r²SCAN+rVV10": 97.0, "r²SCAN": 85.3, "PBEsol": 93.2, "LDA": 102.3, "HSE06": 87.1, "methods_agree_on_the_sign": "yes"}, "the barrier on the lowest free path found, in meV per formula unit": {"r²SCAN+rVV10": 8.6, "r²SCAN": 7.8, "PBEsol": 7.9, "LDA": 8.8, "HSE06": 7.2, "methods_agree_on_the_sign": "yes"}, "the polarisation that reverses by the layered hexagonal structure, in μC/cm²": {"r²SCAN+rVV10": 9.1, "r²SCAN": 8.7, "PBEsol": 9.0, "LDA": 9.5, "methods_agree_on_the_sign": "yes"}}, "r²SCAN+rVV10_structure_at_the_top_by_the_layered_hexagonal_structure": {"cell_A": [[9.701, 0.0, 0.0], [0.0, 11.201, 0.0], [0.0, 0.0, 10.628]], "fractional_positions": {"Ga": "0.0156 0.0194 0.9481; 0.1793 0.2539 0.9681; 0.0068 0.1510 0.2439; 0.9834 0.9946 0.4861; 0.1729 0.2522 0.4727; 0.9988 0.1749 0.6882; 0.1557 0.4247 0.7099; 0.9862 0.6844 0.1846; 0.1619 0.9110 0.2044; 0.9954 0.4993 0.4595; 0.9789 0.6581 0.7631; 0.1628 0.9149 0.7338; 0.3318 0.1565 0.2209; 0.4951 0.4099 0.2289; 0.5072 0.2503 0.4886; 0.3215 0.5089 0.9609; 0.4923 0.7143 0.9506; 0.5095 0.9219 0.2374; 0.5242 0.7498 0.4511; 0.5287 0.9189 0.6570; 0.8492 0.2492 0.9869; 0.6609 0.1764 0.2068; 0.6773 0.0090 0.4455; 0.8359 0.2472 0.4426; 0.6785 0.1706 0.7238; 0.8406 0.4150 0.7282; 0.6585 0.4796 0.9757; 0.8314 0.9296 0.1595; 0.6746 0.4968 0.4736; 0.8265 0.7532 0.4625; 0.6864 0.6711 0.7247; 0.8388 0.9275 0.7604", "Ca": "0.1780 0.4153 0.2260; 0.3636 0.9660 0.9685; 0.3133 0.9870 0.4565; 0.3282 0.1460 0.7221; 0.4926 0.4194 0.7177; 0.3606 0.7061 0.6962; 0.6500 0.0241 0.9536; 0.7840 0.7599 0.9673", "Ti": "0.9987 0.5008 0.9958; 0.1585 0.7464 0.9272; 0.1427 0.7370 0.5279; 0.4951 0.2558 0.9603; 0.3281 0.6789 0.2657; 0.3305 0.5060 0.4826; 0.8332 0.4128 0.2138; 0.6594 0.6605 0.2181", "N": "0.9999 0.9922 0.2105; 0.1698 0.2253 0.2656; 0.9979 0.1605 0.4780; 0.1621 0.4241 0.4491; 0.0065 0.0114 0.7290; 0.1539 0.2670 0.6797; 0.0142 0.1819 0.9594; 0.1694 0.4173 0.9914; 0.9831 0.5166 0.1855; 0.1567 0.7467 0.2243; 0.9830 0.6598 0.4790; 0.1235 0.8870 0.4909; 0.9979 0.4953 0.7729; 0.1400 0.7447 0.7363; 0.9979 0.6668 0.9728; 0.1530 0.9046 0.9525; 0.3340 0.9882 0.2133; 0.4833 0.2523 0.1833; 0.3440 0.1771 0.4844; 0.5077 0.4178 0.4939; 0.3464 0.9439 0.7122; 0.5195 0.2343 0.7759; 0.3320 0.1628 0.9632; 0.4795 0.4232 0.9557; 0.3641 0.5195 0.2796; 0.5001 0.7575 0.2624; 0.3271 0.6835 0.4661; 0.5213 0.9190 0.4619; 0.3028 0.5169 0.6676; 0.5602 0.7556 0.6474; 0.3164 0.6680 0.0015; 0.5553 0.8587 0.9377; 0.6643 0.0080 0.1990; 0.8457 0.2439 0.2305; 0.6641 0.1743 0.4266; 0.8374 0.4134 0.4420; 0.6829 0.0096 0.7049; 0.8347 0.2561 0.7051; 0.6718 0.2106 0.0106; 0.8320 0.4155 0.0060; 0.6651 0.4810 0.2269; 0.8161 0.7609 0.1934; 0.6816 0.6524 0.4139; 0.8267 0.9140 0.4599; 0.6913 0.5104 0.7281; 0.8393 0.7622 0.7401; 0.6281 0.6289 0.0335; 0.8500 0.9473 0.9655"}}, "run_times": ["one route's r²SCAN+rVV10 relaxations and elastic bands in our DFT code, with starts and steps from PET-MAD (96 atoms): 1,791 s on 8 vCPUs (AMD EPYC 9755).", "a search for paths with PET-MAD, and its r²SCAN+rVV10 saddles in our DFT code, 2 runs (96 atoms): 2,593 to 5,214 s each on 16 vCPUs (Intel Xeon 6975P-C, Intel Xeon Platinum 8488C).", "r²SCAN+rVV10 single points in our DFT code, with a search for lower electronic states and Bader charges (96 atoms): 920 s on 8 vCPUs (AMD EPYC 9755).", "the phases, bands and saddle relaxed again in r²SCAN, in our DFT code, with steps from PET-MAD (96 atoms): 921 s on 8 vCPUs (AMD EPYC 9755).", "r²SCAN single points in our DFT code, with a search for lower electronic states (96 atoms): 334 s on 8 vCPUs (AMD EPYC 9755).", "the phases, bands and saddle relaxed again in PBEsol, in our DFT code, with steps from PET-MAD (96 atoms): 473 s on 8 vCPUs (AMD EPYC 9755).", "PBEsol single points in our DFT code, with a search for lower electronic states (96 atoms): 77 s on 8 vCPUs (AMD EPYC 9755).", "the phases, bands and saddle relaxed again in LDA, in our DFT code, with steps from PET-MAD (96 atoms): 889 s on 8 vCPUs (AMD EPYC 9755).", "LDA single points in our DFT code, with a search for lower electronic states (96 atoms): 137 s on 8 vCPUs (AMD EPYC 9755).", "HSE06 single points in our DFT code, with a search for lower electronic states (96 atoms): 33 s on one H100.", "r²SCAN+rVV10 single points in our DFT code, with a search for lower electronic states and Berry phases (96 atoms): 1,012 s on 8 vCPUs (AMD EPYC 9755).", "r²SCAN single points in our DFT code, with a search for lower electronic states and Berry phases (96 atoms): 726 s on 8 vCPUs (AMD EPYC 9755).", "PBEsol single points in our DFT code, with a search for lower electronic states and Berry phases (96 atoms): 181 s on 8 vCPUs (AMD EPYC 9755).", "LDA single points in our DFT code, with a search for lower electronic states and Berry phases (96 atoms): 210 s on 8 vCPUs (AMD EPYC 9755)."]}